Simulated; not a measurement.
{"material": "amorphous Sb₅₀As₁₇Se₃₃", "nominal_atomic_percent": {"As": 17.0, "Sb": 50.0, "Se": 33.0}, "how_its_cells_were_made": "A learned potential (a NEP) cooled 6 melts of about 100 atoms (starting temperature 1200 K) at 0.7 to 2.1 K/ps, under 0.3 GPa, and another, PET-MAD, annealed them. VASP, in r²SCAN+rVV10 without spin, then relaxed each glass's atoms and volume at 0 K. The melts were cooled under a load, which was chosen to bring six trial glasses near their measured densities. So fast a quench leaves more disorder than a real glass has, and the composition may really crystallise or unmix.", "cell": "Number 3 of 6. One cell's values scatter about the glass's.", "atoms_in_the_cell": {"As": 17, "Sb": 49, "Se": 32}, "structure": {"method": "A learned potential's quench, last relaxed in r²SCAN+rVV10 by our DFT code.", "cubic_cell_side_angstrom": 14.137, "positions_angstrom": {"As": [[11.75, 8.4, 1.1], [5.28, 12.71, 5.17], [0.24, 8.86, 12.63], [12.6, 5.75, 6.68], [0.5, 0.5, 8.14], [4.69, 1.89, 9.17], [7.48, 4.94, 0.17], [10.57, 12.29, 0.53], [12.36, 9.98, 13.48], [13.9, 3.87, 5.7], [8.61, 7.71, 2.42], [10.69, 9.63, 11.68], [6.57, 9.23, 5.75], [12.12, 2.22, 5.67], [1.26, 5.35, 12.4], [10.59, 3.58, 9.21], [3.5, 2.07, 7.05]], "Sb": [[10.35, 10.12, 2.56], [3.86, 5.81, 13.62], [0.61, 10.48, 2.03], [8.53, 13.51, 1.77], [7.3, 12.86, 7.01], [12.86, 0.97, 10.53], [9.29, 7.72, 12.95], [9.24, 4.27, 11.57], [14.13, 6.79, 0.2], [8.79, 1.86, 0.38], [5.18, 1.47, 13.24], [9.72, 5.34, 1.68], [4.21, 8.62, 4.22], [10.53, 1.02, 8.02], [10.01, 5.18, 7.1], [6.28, 2.92, 1.42], [0.77, 11.26, 8.72], [4.42, 2.53, 4.56], [6.24, 7.1, 1.19], [13.89, 6.99, 10.77], [12.07, 6.77, 4.26], [5.46, 11.67, 12.82], [11.17, 2.23, 3.12], [1.14, 7.7, 7.21], [13.11, 10.37, 5.5], [1.83, 4.44, 2.81], [2.78, 13.65, 6.94], [7.84, 6.64, 10.59], [10.61, 9.03, 5.35], [2.03, 13.95, 1.75], [0.09, 3.15, 13.56], [2.62, 10.26, 10.73], [7.86, 7.02, 4.89], [9.12, 11.69, 12.51], [8.54, 9.68, 7.96], [8.11, 1.44, 6.44], [5.37, 6.02, 3.7], [13.6, 14.13, 5.71], [4.66, 12.93, 9.04], [7.09, 2.91, 8.79], [7.55, 11.4, 4.49], [4.62, 9.98, 8.56], [0.93, 3.15, 8.01], [12.7, 13.65, 13.74], [4.66, 6.16, 8.42], [10.04, 7.42, 8.97], [3.47, 4.07, 10.1], [11.05, 11.49, 9.14], [3.61, 9.76, 14.04]], "Se": [[12.99, 12.3, 10.78], [5.35, 4.35, 11.84], [12.91, 3.82, 9.82], [5.11, 13.37, 0.61], [11.52, 12.63, 6.65], [7.59, 0.95, 12.37], [4.66, 7.98, 12.39], [5.77, 0.47, 3.76], [9.05, 3.78, 3.69], [13.1, 9.39, 8.5], [3.06, 6.03, 6.35], [0.18, 8.11, 4.32], [2.47, 3.12, 0.59], [3.09, 12.93, 11.13], [6.96, 9.84, 10.02], [1.98, 12.09, 3.6], [2.14, 7.54, 9.71], [5.07, 9.99, 2.17], [0.97, 1.32, 11.88], [13.65, 0.82, 1.68], [2.22, 7.08, 1.57], [9.96, 0.02, 3.88], [11.31, 1.53, 12.69], [7.53, 10.36, 14.05], [12.61, 11.66, 3.11], [9.46, 13.56, 9.8], [11.13, 5.82, 12.56], [1.22, 12.03, 14.13], [6.34, 4.65, 7.03], [1.97, 1.73, 4.1], [13.48, 4.6, 2.41], [2.25, 10.04, 6.68]]}}, "density": {"method": "The volume that VASP's r²SCAN+rVV10 gave after the learned potential's quench.", "known_error": "It was about 4% under the measured density in 32 chalcogenide glasses and films.", "g_per_cm3": 5.74}, "thermal_conductivity": {"method": "Calculated by the harmonic theory of Allen and Feldman, in r²SCAN+rVV10 without spin, by our plane-wave PAW DFT code. That relaxed the cell's atoms again at its volume, to 0.003 eV/Å, and found its force constants by perturbation theory, at 300 eV and Γ. They were interpolated to 4×4×4 wavevectors. The long-ranged forces of the Born charges are left out in this cell, where the filled and empty levels at that k-point, which may be a defect's, lie within 0.5 eV, and the levels there are smeared by 0.05 eV. A mode's diffusivity sums its couplings to the others by the heat flux, and we gave that sum's delta function a Gaussian's standard deviation of 0.35 meV, which is four spacings of the lower half of the modes. The modes have Bose–Einstein statistics, and the structure is frozen at every temperature. Anharmonicity, the long free paths of sound waves, any electrons' heat and a film's interfaces are left out.", "known_error": "It usually reads low, and it failed its check on changes. For about 35 chalcogenide glasses and films at room temperature, it gave a median of about 0.75 of the measured value, and 0.6 to 1.15 for eight in ten. Most bulk selenides read about 0.7, as did Ge₂Sb₂Te₅, the best-measured film, while one laboratory's films and two Te-rich glasses mostly read high. It followed the changes among bulk Ge–Ga–Se glasses, but among like tellurides it did worse than assuming none. Other temperatures are unchecked, and many such glasses soften or crystallise below 600 K.", "at_300_k_w_per_m_k": 0.18, "along_x_y_and_z_at_300_k_w_per_m_k": [0.164, 0.207, 0.169], "by_temperature_w_per_m_k": {"100 K": 0.165, "150 K": 0.174, "200 K": 0.177, "250 K": 0.179, "300 K": 0.18, "400 K": 0.181, "500 K": 0.181, "600 K": 0.182}}, "notes_on_the_results": {"remarks": ["1 of the 6 melts showed Bragg peaks at first, and ended amorphous only when cooled again, faster."]}, "run_times": ["r²SCAN+rVV10 relaxation, perturbation theory and Allen–Feldman sums in our DFT code (98 atoms): 860 s on 16 vCPUs (AMD EPYC)."]}